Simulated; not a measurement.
{"material": "amorphous SiO₂/largely crystalline HfO₂ with an oxide layer of 50% Dy and 50% Ra", "family": "dipole layers between amorphous silica and largely crystalline hafnia", "design": {"dopant": "Dy", "codopant": "Ra", "share": 50}, "added_cations_1e14_per_cm2": {"Dy": 3.63, "Ra": 3.63}, "method": "Learned potentials made this structure. NEP89 quenched the two films, and PET-MAD relaxed them, and then, with every mass set to 25 u, melted the middle of the stack at 5000 K, held it at 3200 K for 4.5 ps, cooled it to 1400 K in 9 ps and then to 100 K, and relaxed it. r²SCAN in our DFT code at 500 eV (PAW, Γ point, dipole correction) then relaxed it for up to 12 steps, towards 0.12 eV/Å. Atoms tagged 0 stayed where the potentials put them, and those tagged 2 moved as one body. The undoped stacks' and crystalline oxides' values were calculated beforehand in our DFT code, with the same PAW files. A threshold shift is the vacuum step of a blank, which is the same stack with a layer of HfO₂, less this stack's. The learned potential is poor for open 4f shells, so it melted Y in place of Dy, and only the DFT relaxation tells the two apart. There Dy is trivalent, with its 4f electrons held in the core, so their levels are left out of the gap.", "check_against_measurements": "This method missed its check: for six elements, differences between mean shifts were 0.32 V off, where 0.25 was allowed and predicting no change gives 0.44. That supports a large change's direction, and not its size. The other quantities are unchecked. Measured with Dy alone, in other stacks: about −0.25 V from a 1 nm cap, of which an unknown share reached the interface (Van Elshocht et al., Journal of Vacuum Science and Technology B 27, 209, 2009). No measured shift was compared for Ra.", "limits": "There is no silicon channel, gate metal or fixed charge, and the layer was put at the interface by hand. The potentials have no explicit long-range electrostatics. PET-MAD's energies favour large dipoles more than r²SCAN's do, so it probably exaggerates differences between layers. The slab's free faces can set its gap. The melt's height is fixed by an assumed volume for each oxide, which the added thickness mostly repeats.", "note": "This is one small glass. Its step scatters from glass to glass by 0.6 to 1.2 V, depending on the layer, so only the mean of many is a prediction. A state's shares are as our DFT code divides it among the atoms, and another division would give other shares.", "caution": "Some of these results are doubtful; see the notes after them.", "zero_of_the_shifts": "The blank only adds HfO₂ to HfO₂, which should shift nothing, yet its vacuum step lies 0.26 ± 0.05 V from that of the stack with no layer, for an unknown cause. So the zero of these shifts is unsure by about that much, and those from the blank were mostly more negative than the measured ones.", "threshold_shift_of_all_cells_V": {"mean": -0.805, "standard_error": 0.084, "cells": 126, "mean_from_the_stack_with_no_layer": -0.534}, "r2SCAN": {"vacuum_step_hafnia_less_silica_eV": -1.72, "slab_gap_eV": 3.881, "highest_filled_state_shares": {"Si": 0.02, "O": 0.95, "Hf": 0.0, "Dy": 0.03, "Ra": 0.0}, "lowest_empty_state_shares": {"Si": 0.01, "O": 0.46, "Hf": 0.46, "Dy": 0.01, "Ra": 0.07}, "threshold_shift_V": 0.212, "largest_force_left_eV_per_angstrom": 0.098, "dopants": {"Dy": {"effective_coordination_number": 4.9, "oxygen_bond_angstrom": 2.253, "share_of_its_oxygens_on_Si": 0.71, "share_of_its_oxygens_on_Hf": 0.43}, "Ra": {"effective_coordination_number": 6.91, "oxygen_bond_angstrom": 2.812, "share_of_its_oxygens_on_Si": 0.31, "share_of_its_oxygens_on_Hf": 0.88}}, "Si_O_Si_bridges": 37, "oxygens_on_one_Si": 22, "O_O_bonds": 0}, "structure_from_the_learned_potentials": {"cell_angstrom": [10.5, 10.5, 30.0], "elements": "Si O O O O O O Si O Si O O Si O Si Si O O O O O O O Si O Si Si Si O Si O O Si O Si O O O Si Si O O O O O O Si Si O O O O O O Si Si O O O O O Si Si O O O O Si O Si O Si O Hf Hf O Hf Hf Hf O O Hf Hf O O Hf Hf O Hf O O O O O O O Hf O Hf Hf O O O Hf O O O O O O Hf O O Hf O O O Hf O O O Hf O O O Hf O Hf O O O O O O O Hf Hf O Hf Hf O O O O Dy Ra O Dy Ra O O O Dy Ra Ra O O Dy O O O O", "tags": "000101010101000101100110101010011100000101101001111000110010110010111110122221212221221211212122211112212211221111111222222112211121212112212111111111111111111111", "positions_angstrom": [[4.192, 7.309, 6.447], [10.113, 2.678, 7.123], [5.676, 0.878, 5.325], [3.995, 2.394, 13.842], [7.445, 2.252, 6.831], [3.242, 7.167, 13.048], [2.158, 2.069, 6.602], [3.738, 10.157, 16.193], [2.629, 6.923, 6.22], [1.901, 6.816, 18.03], [1.363, 6.406, 8.548], [2.63, 4.693, 13.372], [7.486, 5.762, 8.782], [6.693, 7.176, 8.669], [5.198, 10.013, 6.144], [8.363, 0.296, 9.971], [8.448, 8.192, 6.581], [7.644, 5.236, 10.296], [8.483, 7.034, 12.148], [10.499, 6.681, 6.18], [5.989, 3.708, 5.458], [2.566, 2.714, 11.222], [2.34, 8.151, 10.28], [3.377, 1.341, 7.398], [1.602, 10.386, 12.188], [1.363, 6.176, 6.92], [0.259, 0.696, 11.694], [5.959, 2.256, 6.208], [4.077, 10.273, 14.56], [1.162, 3.162, 7.284], [6.44, 9.789, 7.166], [8.458, 4.848, 12.957], [2.423, 6.66, 9.781], [9.349, 10.469, 11.232], [8.837, 1.728, 7.428], [5.156, 6.067, 6.088], [8.263, 9.516, 8.984], [6.666, 4.734, 7.828], [5.213, 7.354, 9.285], [7.899, 7.716, 15.534], [4.788, 8.552, 5.541], [5.205, 2.65, 10.526], [4.066, 6.03, 9.741], [4.737, 2.256, 7.308], [6.86, 0.502, 10.514], [1.644, 3.34, 8.839], [6.424, 5.077, 6.234], [6.068, 1.596, 11.352], [0.011, 1.832, 12.82], [5.107, 0.583, 12.344], [2.264, 5.267, 17.863], [8.926, 6.031, 8.098], [8.643, 1.626, 9.036], [3.774, 10.405, 6.814], [4.878, 1.071, 13.913], [7.505, 5.727, 11.814], [4.245, 7.67, 8.045], [7.83, 5.786, 5.733], [5.135, 8.315, 10.544], [1.404, 4.589, 6.597], [0.468, 6.268, 13.188], [9.356, 6.271, 13.305], [8.938, 6.659, 6.588], [8.978, 0.225, 6.816], [0.617, 1.327, 10.222], [2.813, 1.052, 8.895], [3.86, 1.14, 16.847], [1.957, 2.097, 9.851], [2.005, 5.707, 11.098], [2.053, 6.045, 12.714], [8.992, 6.636, 14.844], [8.029, 9.513, 7.374], [2.101, 9.914, 16.423], [9.499, 1.449, 24.248], [4.252, 9.282, 23.147], [0.753, 7.843, 24.671], [6.0, 1.447, 24.248], [1.905, 1.43, 17.426], [9.499, 6.698, 24.247], [4.099, 9.359, 21.077], [2.501, 8.166, 22.854], [7.749, 9.285, 23.15], [2.501, 6.695, 24.244], [4.522, 4.208, 20.916], [0.747, 5.403, 24.614], [0.75, 4.032, 23.145], [9.617, 10.444, 20.456], [7.745, 5.405, 24.62], [2.54, 1.241, 20.62], [0.391, 1.502, 20.605], [7.752, 2.597, 24.674], [5.246, 5.677, 18.653], [6.001, 2.918, 22.859], [6.23, 1.505, 14.721], [7.752, 7.846, 24.675], [4.25, 7.844, 24.673], [7.749, 4.035, 23.148], [1.242, 6.858, 19.577], [6.004, 9.695, 20.534], [6.165, 2.465, 20.193], [4.421, 1.631, 20.826], [2.501, 2.915, 22.853], [4.248, 2.594, 24.673], [0.012, 9.329, 16.986], [7.746, 0.156, 24.623], [9.488, 0.196, 22.663], [1.695, 2.667, 15.896], [6.15, 0.516, 19.236], [0.753, 2.594, 24.672], [2.496, 0.191, 22.662], [5.318, 7.424, 17.606], [3.17, 7.807, 18.3], [3.645, 6.771, 20.723], [5.153, 6.483, 14.134], [2.356, 10.343, 19.248], [0.734, 9.189, 21.056], [9.55, 4.209, 18.812], [0.751, 9.282, 23.146], [9.499, 8.17, 22.859], [5.996, 0.195, 22.663], [0.747, 0.153, 24.616], [4.25, 4.033, 23.146], [2.497, 5.441, 22.661], [8.468, 3.049, 15.51], [6.164, 3.029, 18.418], [6.001, 6.695, 24.247], [5.994, 5.444, 22.661], [5.379, 6.027, 20.586], [9.673, 9.241, 18.774], [8.873, 9.013, 15.828], [4.251, 0.152, 24.618], [4.48, 6.56, 15.966], [6.002, 8.168, 22.859], [7.929, 9.332, 21.059], [9.488, 5.445, 22.662], [7.216, 3.26, 14.097], [9.52, 3.154, 20.406], [9.5, 2.919, 22.859], [2.501, 1.446, 24.246], [2.493, 8.474, 20.231], [4.25, 5.402, 24.617], [10.497, 0.798, 17.292], [7.653, 3.952, 20.993], [0.674, 4.139, 21.085], [3.435, 9.221, 11.697], [7.539, 1.085, 17.087], [7.272, 7.232, 16.945], [1.875, 2.538, 13.547], [10.351, 4.507, 16.448], [6.661, 7.732, 14.456], [7.045, 2.467, 12.303], [0.782, 7.407, 17.03], [2.452, 4.794, 20.139], [4.362, 3.868, 16.724], [9.123, 6.708, 20.062], [6.069, 7.887, 19.624], [5.915, 4.702, 14.612], [4.112, 4.25, 11.245], [2.356, 2.613, 19.057], [4.889, 9.24, 16.833], [8.308, 1.516, 20.099], [5.942, 5.732, 12.204]]}, "structure_after_r2SCAN": {"cell_angstrom": [10.5, 10.5, 30.0], "elements": "Si O O O O O O Si O Si O O Si O Si Si O O O O O O O Si O Si Si Si O Si O O Si O Si O O O Si Si O O O O O O Si Si O O O O O O Si Si O O O O O Si Si O O O O Si O Si O Si O Hf Hf O Hf Hf Hf O O Hf Hf O O Hf Hf O Hf O O O O O O O Hf O Hf Hf O O O Hf O O O O O O Hf O O Hf O O O Hf O O O Hf O O O Hf O Hf O O O O O O O Hf Hf O Hf Hf O O O O Dy Ra O Dy Ra O O O Dy Ra Ra O O Dy O O O O", "tags": "000101010101000101100110101010011100000101101001111000110010110010111110122221212221221211212122211112212211221111111222222112211121212112212111111111111111111111", "positions_angstrom": [[4.192, 7.309, 6.447], [10.113, 2.678, 7.123], [5.676, 0.878, 5.325], [3.878, 2.392, 13.69], [7.445, 2.252, 6.831], [3.142, 7.208, 12.985], [2.158, 2.069, 6.602], [3.594, 10.069, 16.043], [2.629, 6.923, 6.22], [1.72, 6.681, 17.849], [1.363, 6.406, 8.548], [2.586, 4.733, 13.314], [7.486, 5.762, 8.782], [6.693, 7.176, 8.669], [5.198, 10.013, 6.144], [8.308, 0.303, 9.953], [8.448, 8.192, 6.581], [7.635, 5.195, 10.271], [8.387, 7.049, 12.089], [10.499, 6.681, 6.18], [5.989, 3.708, 5.458], [2.495, 2.7, 11.21], [2.327, 8.165, 10.256], [3.377, 1.341, 7.398], [1.514, 10.321, 12.139], [1.363, 6.176, 6.92], [0.205, 0.668, 11.641], [5.959, 2.256, 6.208], [3.955, 10.26, 14.412], [1.162, 3.162, 7.284], [6.44, 9.789, 7.166], [8.387, 4.848, 12.893], [2.421, 6.674, 9.768], [9.267, 10.481, 11.222], [8.837, 1.728, 7.428], [5.156, 6.067, 6.088], [8.263, 9.516, 8.984], [6.666, 4.734, 7.828], [5.213, 7.354, 9.285], [7.736, 7.674, 15.441], [4.788, 8.552, 5.541], [5.156, 2.681, 10.501], [4.049, 6.03, 9.738], [4.737, 2.256, 7.308], [6.769, 0.495, 10.388], [1.644, 3.34, 8.839], [6.424, 5.077, 6.234], [6.025, 1.59, 11.271], [-0.041, 1.826, 12.734], [5.06, 0.582, 12.253], [2.076, 5.136, 17.659], [8.926, 6.031, 8.098], [8.643, 1.626, 9.036], [3.774, 10.405, 6.814], [4.76, 1.074, 13.804], [7.429, 5.725, 11.765], [4.245, 7.67, 8.045], [7.83, 5.786, 5.733], [5.113, 8.308, 10.546], [1.404, 4.589, 6.597], [0.382, 6.275, 13.137], [9.262, 6.282, 13.239], [8.938, 6.659, 6.588], [8.978, 0.225, 6.816], [0.592, 1.27, 10.161], [2.813, 1.052, 8.895], [3.703, 1.031, 16.728], [1.923, 2.076, 9.837], [1.951, 5.716, 11.058], [1.97, 6.075, 12.664], [8.868, 6.625, 14.772], [8.029, 9.513, 7.374], [1.958, 9.817, 16.244], [9.266, 1.227, 24.077], [4.019, 9.06, 22.976], [0.52, 7.621, 24.5], [5.767, 1.225, 24.077], [1.743, 1.336, 17.258], [9.266, 6.476, 24.076], [3.886, 9.13, 20.923], [2.268, 7.944, 22.683], [7.516, 9.063, 22.979], [2.268, 6.473, 24.073], [4.27, 4.005, 20.749], [0.514, 5.181, 24.442], [0.517, 3.81, 22.974], [9.398, 10.271, 20.276], [7.512, 5.183, 24.449], [2.333, 1.106, 20.468], [0.17, 1.312, 20.452], [7.518, 2.375, 24.503], [4.971, 5.526, 18.464], [5.768, 2.696, 22.688], [6.068, 1.535, 14.645], [7.519, 7.624, 24.503], [4.017, 7.622, 24.502], [7.516, 3.813, 22.977], [1.044, 6.688, 19.384], [5.775, 9.531, 20.366], [5.983, 2.264, 20.015], [4.243, 1.368, 20.658], [2.268, 2.693, 22.682], [4.015, 2.372, 24.501], [-0.131, 9.227, 16.817], [7.512, -0.066, 24.452], [9.255, -0.026, 22.492], [1.563, 2.608, 15.773], [5.976, 0.315, 19.046], [0.52, 2.372, 24.501], [2.263, -0.031, 22.491], [5.12, 7.301, 17.468], [2.98, 7.678, 18.15], [3.414, 6.566, 20.562], [5.032, 6.438, 14.033], [2.137, 10.175, 19.143], [0.475, 8.959, 20.898], [9.383, 4.079, 18.688], [0.518, 9.06, 22.975], [9.266, 7.948, 22.688], [5.763, -0.027, 22.491], [0.514, -0.069, 24.444], [4.017, 3.811, 22.974], [2.264, 5.219, 22.49], [8.363, 2.962, 15.371], [6.009, 2.904, 18.292], [5.768, 6.473, 24.076], [5.761, 5.222, 22.49], [5.137, 5.819, 20.384], [9.502, 9.112, 18.586], [8.675, 8.989, 15.725], [4.018, -0.07, 24.447], [4.305, 6.464, 15.82], [5.768, 7.946, 22.688], [7.705, 9.148, 20.89], [9.255, 5.223, 22.49], [7.128, 3.219, 13.992], [9.307, 2.993, 20.238], [9.267, 2.697, 22.688], [2.268, 1.224, 24.074], [2.264, 8.298, 20.079], [4.017, 5.18, 24.446], [10.354, 0.683, 17.133], [7.434, 3.751, 20.844], [0.479, 3.934, 20.932], [3.391, 9.222, 11.701], [7.426, 0.94, 16.922], [7.098, 7.154, 16.833], [1.76, 2.605, 13.506], [10.164, 4.48, 16.313], [6.516, 7.709, 14.351], [7.065, 2.389, 12.207], [0.615, 7.295, 16.848], [2.214, 4.627, 19.918], [4.232, 3.733, 16.518], [8.924, 6.628, 19.904], [5.844, 7.701, 19.49], [5.834, 4.678, 14.474], [4.035, 4.244, 11.258], [2.162, 2.47, 18.933], [4.727, 9.116, 16.657], [8.106, 1.341, 19.918], [5.858, 5.715, 12.098]]}, "notes_on_the_results": {"known_limit": "Where our DFT code holds a lanthanide's 4f shell in the core, it uses pslibrary's PAW files with an added f projector. That projector was set by agreement with VASP, so a repeat in VASP isn't wholly independent. "}, "run_times": ["melt and quench of 2 cells with the learned potential PET-MAD, 64 runs (162 atoms): 3,016 to 5,166 s each on 4 vCPUs (AMD EPYC, Intel Xeon).", "r²SCAN relaxation in our DFT code, 126 runs (162 atoms): 286 to 3,027 s each on 16 vCPUs (AMD EPYC, Intel Xeon).", "HSE06 single point in our DFT code, 4 runs (162 atoms): 567 to 840 s each on 16 vCPUs (AMD EPYC)."]}